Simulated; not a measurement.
{"formula": "Mg8Cu2In", "space_group": "C2/m", "property": "plasma frequency and Fermi velocity", "method": {"name": "r²SCAN", "program": "The DFT code and BoltzTraP2 26.3.1", "known_error": "In our tests on 28 metals, its plasma frequencies missed the measured ones by 13% in the median and were mostly too high, most of all in the magnets Fe and FeSn, at 1.7 and 2.6 times the measured."}, "notes": ["BoltzTraP2 interpolated the bands from 5713 irreducible k-points. The sums over the Fermi surface are at 300 K, without spin–orbit coupling. The plasma frequency is Drude's, unscreened. All electrons are taken to have one mean free path λ, which isn't calculated. Correlations that make electrons heavier are left out."], "values": {"plasma_frequency_eV": 5.81, "rms_fermi_velocity_1e5_m_per_s": 8.38, "resistivity_times_mean_free_path_1e-16_ohm_m2": 13.0, "lowest_plasma_frequency_eV": 5.37, "highest_plasma_frequency_eV": 6.02, "resistivity_times_mean_free_path_along_best_axis_1e-16_ohm_m2": 12.0, "resistivity_times_mean_free_path_along_worst_axis_1e-16_ohm_m2": 15.1}, "structure": {"cell": {"a": 7.971, "b": 12.081, "c": 4.924, "beta": 105.62}, "sites": [["Mg", "4g", 0, 0.2481, 0], ["Mg", "4i", 0.3913, 0, 0.2018], ["Mg", "8j", 0.1976, 0.1296, 0.5838], ["Cu", "4h", 0, 0.3128, 0.5], ["In", "2a", 0, 0, 0]], "relaxed_in": "r²SCAN", "starting_structure": "a calculated one from the Alexandria database"}, "ground_state": {"method": "r²SCAN", "program": "dft", "energy_above_hull_meV_per_atom": 73, "magnetic_order": "none"}, "notes_on_the_results": {"notes": ["The plasma frequency is 6.02 eV at 13° from [10−1], 6.01 along b and 5.37 at 15° from [101], with a root mean square of 5.81. On their own k-mesh, these sums have 0.38 states per eV and atom at the Fermi level.", "The resistivity times λ is 12.0 × 10⁻¹⁶ Ω m² along b, 12.4 at 11° from [10−1] and 15.1 at 17° from [101], with a harmonic mean of 13.0."]}, "run_times": {"this_property": ["r²SCAN single point with band energies, 13 runs (11 atoms, 200 k-points): from 9 s (bands at 275 k-points) to 51 s (bands at 1,428 k-points) on 16 vCPUs, summing to 4.8 min.", "BoltzTraP2, band interpolation and Boltzmann transport, 4 runs (11 atoms): from 9 s (7 bands, 103 irreducible k-points) to 26 s (8 bands, 1,998 irreducible k-points) on 4 vCPUs (AMD EPYC), summing to 58 s.", "BoltzTraP2, band interpolation and Boltzmann transport (11 atoms, 8 bands, 5,713 irreducible k-points): 88 s on 32 vCPUs (Intel Xeon).", "Together these used 2.1 vCPU-hours."]}}